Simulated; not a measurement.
{"formula": "Na2MgFeF7", "space_group": "Imma", "property": "relaxed structure and formation energy", "method": {"name": "r²SCAN+U (U = 2.5 eV on Fe)", "program": "dft", "known_error": "On oxides and halides with a U in our tests, it missed measured formation enthalpies by 0.03 eV per atom and volumes by 1% on average. Its competing phases and elements may have used any of our builds. Put on one zero, their energies agreed within 0.13 meV per atom in nine of ten, but about one magnetic run in fifty ended in another state."}, "notes": ["A learned potential took the relaxation's first steps, and DFT finished it. No distortion of lower symmetry was looked for, except any that an order of spins or orbitals brings, so the crystal may be unstable against one.", "The hull is built from a list of measured and predicted phases of these elements, in the same method. Most of those were relaxed by a learned potential and then loosely by DFT, which in a few left the potential's cell as it was.", "The energies of the metals with a U, and of O₂, F₂ and Cl₂, each have a shift that is fitted to measured formation enthalpies.", "In our tests on fluorides of Cr and Co, the method favoured the metal's higher valence by about 0.2 eV per metal atom, which bears on the energy above the hull.", "A label such as Na1 counts that element's sites, in the structure's order.", "The formation energy is relative to bcc Na, hcp Mg, Fe's fitted energy and F₂'s fitted energy.", "Our list of phases has no other structure of this formula, so none was compared.", "The relaxed crystal is itself among the listed phases, one from the Materials Project.", "In our tests on five chlorides and bromides, the gap in r²SCAN with a U was up to 1.5 eV too narrow. We have tested no fluoride, whose gap may be several eV too narrow.", "r²SCAN+U can choose the wrong magnetic order, or give one to a crystal that really has none."], "structure": {"cell": {"a": 7.18, "b": 10.248, "c": 7.431}, "sites": [["Na", "4a", 0, 0, 0], ["Na", "4c", 0.25, 0.25, 0.25], ["Mg", "4d", 0.25, 0.25, 0.75], ["Fe", "4b", 0, 0, 0.5], ["F", "4e", 0, 0.25, 0.8414], ["F", "8h", 0, 0.0927, 0.2687], ["F", "16j", 0.2, 0.1165, 0.5654]], "relaxed_in": "r²SCAN+U (U = 2.5 eV on Fe)", "before_relaxation": {"source": "a calculated one from the Materials Project", "space_group": "Imma", "cell": {"a": 7.28, "b": 10.441, "c": 7.526}, "sites": [["Na", "4a", 0, 0, 0], ["Na", "4c", 0.25, 0.25, 0.25], ["Mg", "4d", 0.25, 0.25, 0.75], ["Fe", "4b", 0, 0, 0.5], ["F", "4e", 0, 0.25, 0.8465], ["F", "8h", 0, 0.0927, 0.2701], ["F", "16j", 0.1976, 0.1157, 0.5672]]}}, "values": {"formation_energy_eV_per_atom": -3.129, "energy_above_hull_meV_per_atom": 2, "band_gap_eV": 4.03, "gap_is_direct": true, "least_direct_gap_eV": 4.03, "density_g_per_cm3": 3.15, "volume_Å3_per_atom": 12.43, "magnetic_order": "antiferromagnetic", "kind_of_order_is_decided_in_this_method": true, "net_moment_μB_per_formula_unit": 0.0, "dimensions_of_bonding": 3, "is_polar": false, "nearest_neighbours_Å": {"Mg–F": 1.92, "Fe–F": 1.93, "Na–F": 2.21}, "neighbours": {"Na1": "8 F (2 at 2.21, 4 at 2.51 and 2 at 2.82 Å, the nearest two 180° apart) [NaF₈ hexagonal bipyramid]", "Na2": "8 F (4 at 2.42 and 4 at 2.74 Å)", "Mg": "6 F (2 at 1.92 and 4 at 1.97 Å) [MgF₆ octahedron, angles 86 to 94°]", "Fe": "6 F (4 at 1.93 and 2 at 1.96 Å) [FeF₆ octahedron, angles 84 to 96°]", "F1": "2 Mg at 1.92 Å (139° apart) and 2 Na at 2.82 Å", "F2": "1 Fe at 1.96 Å and 3 Na (1 at 2.21 and 2 at 2.42 Å)", "F3": "1 Fe at 1.93 Å, 1 Mg at 1.97 Å and 2 Na at 2.51 and 2.74 Å"}, "shortest_distances_of_other_pairs_Å": {"Na–Na": 3.59, "Na–Fe": 3.59, "Mg–Mg": 3.59, "Na–Mg": 3.64, "Mg–Fe": 3.64}, "lowest_mixture_of_other_formulas": [{"formula": "Na3FeF6", "space_group": "P2_1/c", "share_of_atoms": 0.455, "formation_energy_eV_per_atom": -2.903}, {"formula": "MgF2", "space_group": "P4_2/mnm", "share_of_atoms": 0.273, "formation_energy_eV_per_atom": -3.849, "structure_is_from": "the Materials Project"}, {"formula": "NaFeF4", "space_group": "P2_1/c", "share_of_atoms": 0.273, "formation_energy_eV_per_atom": -2.792, "structure_is_from": "the Materials Project"}], "energy_above_that_mixture_meV_per_atom": 2}, "notes_on_the_results": {"notes": ["The lowest orders that were compared lie within 1 meV per magnetic atom of each other, so in this method the crystal would order only below about 10 K, if at all, unless other pairs of spins couple more strongly.", "Through its 8 F, Na1 shares edges with 4 Na, 4 Mg and 2 Fe, and corners with 2 Na and 2 Fe. Through its 8 F, Na2 shares edges with 6 Na, 2 Mg and 4 Fe. Through its 6 F, Mg shares edges with 6 Na, and corners with 2 Mg (Mg–F–Mg 139°) and 4 Fe. Through its 6 F, Fe shares edges with 6 Na, and corners with 2 Na and 4 Mg.", "Occupations of the d shells' natural orbitals, out of 1 for each spin, with U = 2.5 eV on Fe: Fe, majority 0.99 × 5 and minority 0.20 × 2, 0.08 × 2, 0.07.", "The band gap is direct, at the zone-boundary point k = (0.5, 0.5, 0). The valence bands are as high at a point near k = (0.51, 0.44, 0.45), to within 0.01 eV. The conduction bands are as low at Γ, to within 0.01 eV. Here k is in the reciprocal axes of the conventional cell."]}, "run_times": {"relaxation_and_ground_state": ["The learned potential PET-OMat, first guess at the structure, which DFT may not use (22 atoms): 7 s on 4 vCPUs (AMD EPYC).", "r²SCAN+U single point, 6 runs (22 atoms): from 9 s (3×3×3 k-mesh, light settings) to 18 s (45 k-points, spin-polarised) on 4 vCPUs (Intel Xeon), summing to 80 s.", "r²SCAN+U single point, 7 runs (spin-polarised): from 6 s (44 atoms, 16 k-points, light settings) to 14 s (22 atoms, 144 k-points) on 16 vCPUs, summing to 59 s.", "r²SCAN+U relaxation (22 atoms, 45 k-points, spin-polarised, 5 steps): 8 s on 16 vCPUs (Intel Xeon).", "r²SCAN+U single point with band energies, 2 runs (22 atoms, 144 k-points, spin-polarised): 23 s (bands at 21 k-points) and 26 s (bands at 78 k-points) on 16 vCPUs (Intel Xeon).", "Together these used 37 vCPU-minutes."]}}